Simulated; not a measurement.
{"subject": "Diffusion of one Cu adatom on one layer of pseudomorphic Cu on W(110)", "series": ["Adatoms on one layer of pseudomorphic Cu on W(110), in which the adatom changes", "Cu adatoms on W(110), with a pseudomorphic cap beneath them, in which the cap changes"], "substrate": "The cell has Cu₁₆W₄₈ and one adatom, in 10.95 × 10.95 Å at 109°, and is 22.2 Å high. It was cut from the bcc crystal (a = 3.162 Å in r²SCAN+rVV10), with close-packed rows along x, and its lowest 32 atoms are held. The added element's arrangement is a chosen model, begun on the sites that continue the metal's own stacking, and wasn't compared with others, such as mixed, clustered or misfitted ones. The clean slab was relaxed in each semilocal method, also from one random shake, which found nothing lower by over 0.02 eV. No other reconstruction was tried, whatever the real face does.", "method": {"r²SCAN+rVV10": "Plane-wave PAW in the DFT code, with a cutoff of 450 eV (the middle of a smooth one), 3 × 3 k-points centred on Γ, Gaussian smearing of 0.15 eV extrapolated to zero, and a dipole correction. Sites and saddles were run without spin, unless a test of each found a lower magnetic state. Each site and saddle is converged to 0.03 eV/Å on DFT's own forces, and each saddle's DFT curvature along its path is negative or nearly zero, unless a doubt says otherwise. Forces had an SCF tolerance of 1e-6 eV an atom, which is looser than the default. Each energy had the default, and the program's search for lower electronic states.", "PBEsol": "Converged in the same way at its own lattice constant (-0.2%), with a cutoff of 420 eV. Its points began at r²SCAN+rVV10's, and it had no search of its own for other sites or paths.", "RPBE": "Converged in the same way at its own lattice constant (+1.1%), with a cutoff of 420 eV. Its points began at r²SCAN+rVV10's, and it had no search of its own for other sites or paths.", "search": "The learned potential PET-MAD-S v1.6.0, corrected to this case's 19 r²SCAN+rVV10 points, proposed the structures. From 6 unlike places it found 1 site and traced 2 paths between sites, and 1 exchange with one surface atom, of which DFT followed the lowest if it came within about 0.6 eV of the hops. Every energy here is DFT's, but which sites a saddle joins, and the stability of each point in other directions, rest on that corrected potential.", "left_out": "The energies have no zero-point or thermal part, and no spin–orbit coupling. The cell is neutral, and the surface has no defects but those named."}, "known_errors": ["No measurement on a strained, capped, alloyed or partly covered metal was compared. Against 87 measured barriers on flat faces, mostly of metals, r²SCAN+rVV10's median error is 26% (0.08 eV), more often too high than too low, which misses our mark of 20%. Between cases that share an adatom or a substrate and differ by over 0.1 eV, it has the right order in 169 of 186 pairs, with a mean error of 47% of the mean difference. The measurements have errors too, and those of different laboratories sometimes differ severalfold. On the 67 that all three have, the median errors are 25% in r²SCAN+rVV10, 26% in PBEsol and 19% in RPBE.", "Against 26 measured adsorption energies of metal atoms, nearly all on metals, r²SCAN+rVV10's median error is 26% (0.53 eV; always guessing the measured median gives 15%), and it binds too strongly in 21. That misses our mark of 10%.", "A harder search from other starts, begun on another potential, was made for 24 random cases of this sort. It changed none of 31 barriers by over 0.03 eV, and 2 more had a value in only one of the searches. Rearranged structures are only met by chance, and it met one over 0.1 eV below the usual search's lowest in 1 of those cases. In one its lowest site was 1.6 eV (20%) higher.", "In 15 random cases on flat metals, two more layers with a finer k-mesh and more vacuum changed barriers by a mean of 0.01 eV (2% of their mean size) and at most 0.03 eV, and adsorption energies by a mean of 0.04 eV (1% or less of their mean size) and at most 0.14 eV. In 1 case the larger cell gave no barrier. In one more the two cells' lowest sites were unlike structures, 2.8 eV apart.", "In 11 random cases on flat metals, a wider cell changed barriers by a mean of 0.01 eV (3% of their mean size) and at most 0.07 eV, and adsorption energies by a mean of 0.04 eV (1% of their mean size) and at most 0.11 eV. In one more the two cells' lowest sites were unlike structures, 1.1 eV apart."], "meanings": "An adsorption energy is from the clean slab and the free atom, and is negative where the atom binds. A barrier for hopping is the highest saddle on the lowest route that was found from the adatom's lowest site to a copy of it, less that site's energy. A structure counts as rearranged, and not as a site, if an atom of the slab has left its place, or if the adatom lies over 2 Å below where it would touch the slab from above (by covalent radii). In an exchange the adatom takes a surface atom's place, and that atom becomes the adatom. Its barrier also counts from the lowest site.", "energies_eV": {"barrier for hopping, in the easiest direction": {"r²SCAN+rVV10": 0.301, "PBEsol": 0.285, "RPBE": 0.258}, "barrier for exchange with a surface atom": {"r²SCAN+rVV10": 0.031, "RPBE": 0.294}, "adsorption energy": {"r²SCAN+rVV10": -3.494, "PBEsol": -3.424, "RPBE": -2.578}}, "not_found": ["The barrier for exchange with a surface atom isn't given in PBEsol, as it only repeated the leading method's site, and probably has a lower one of its own."], "agreement_between_methods": ["The barrier for hopping spans 0.043 eV among these 3 methods, or 15% of their mean size.", "The adsorption energy spans 0.916 eV among these 3 methods, or 29% of their mean size.", "Of the easiest hop and exchange, the easiest hop is lower in RPBE, while exchange is lower in r²SCAN+rVV10.", "They agree on the sign of each energy that more than one of them gives."], "rates_per_second": {"about": "At 25, 100, 250 and 400 °C, for crossing one copy of that saddle from the site that its barrier counts from, by transition-state theory with no tunnelling or recrossing. Every method takes r²SCAN+rVV10's prefactors, which treat the adatom alone, on a held slab, as a quantum harmonic oscillator. The prefactors haven't been checked against measurements, and an error of 0.1 eV in a barrier changes a rate 49-fold at 25 °C and 5.6-fold at 400 °C.", "hopping, in the easiest direction": {"prefactor": "2.1e12, 2.1e12, 2.1e12, 2.1e12 (from vibrations of 2.2, 4.8 and 4.8 THz at the site, and 4.9 and 4.9 THz across the saddle)", "r²SCAN+rVV10": "1.7e7, 1.8e8, 2.7e9, 1.2e10", "PBEsol": "3.2e7, 3.0e8, 3.8e9, 1.6e10", "RPBE": "9.2e7, 6.9e8, 6.9e9, 2.5e10", "fastest_over_slowest": "5.3, 3.8, 2.6, 2.1"}, "exchange with a surface atom": {"prefactor": "2.1e12, 2.1e12, 2.1e12, 2.1e12 (assumed to be that for hopping in the easiest direction, so these rates may be tenfold off or more)", "note": "The barrier is under 3 kT from 25 °C in r²SCAN+rVV10. The motion is then no longer by separate hops, and the rate is only a scale.", "r²SCAN+rVV10": "6.4e11, 8.1e11, 1.1e12, 1.2e12", "RPBE": "2.3e7, 2.3e8, 3.1e9, 1.3e10", "fastest_over_slowest": "2.8e4, 3.6e3, 3.4e2, 93"}}, "routes_in_r²SCAN+rVV10": {"barrier for hopping, in the easiest direction": "Routes of this height span the whole plane. On the corrected potential one of them has 1 move, of 2.7 Å, and advances by (-2.7, 0.0) Å.", "barrier for exchange with a surface atom": "On the corrected potential the Cu atom that is pushed out ends 3.2 Å from where the adatom was, along [001]."}, "sites_and_saddles_in_r²SCAN+rVV10": {"lowest site": {"place": "a long bridge (the lattice's own site)", "nearest_neighbours_A": "2 Cu at 2.30, 1 Cu at 2.55, 1 Cu at 2.56", "height_over_the_clean_slab's_outermost_atom_A": 1.48, "most_displaced_atom_of_the_slab": "Cu, by 0.17 Å", "adatom's_Bader_charge_e": -0.08, "adatom's_Hirshfeld_moment_muB": 0.0, "change_in_the_work_function_eV": -0.03, "atoms_around_the_adatom_A": "Cu 0.00 0.00 0.00; Cu 1.00 1.44 -1.49; Cu -1.03 -1.42 -1.49; Cu 1.72 -1.22 -1.43; Cu -1.73 1.23 -1.43; W -0.01 0.01 -3.45; Cu -0.01 -3.88 -1.48; Cu 3.66 1.30 -1.48; Cu -0.02 3.90 -1.48; Cu -3.68 -1.29 -1.48"}, "saddle of the hop": {"energy_over_the_lowest_site_eV": 0.301, "place": "a short bridge", "nearest_neighbours_A": "2 Cu at 2.28", "height_over_the_clean_slab's_outermost_atom_A": 1.51, "most_displaced_atom_of_the_slab": "Cu, by 0.33 Å", "adatom's_Bader_charge_e": -0.08, "adatom's_Hirshfeld_moment_muB": 0.0, "change_in_the_work_function_eV": -0.03, "adatom's_rough_share_of_the_motion_along_the_path": 0.96, "atoms_around_the_adatom_A": "Cu 0.00 0.00 0.00; Cu -0.68 1.53 -1.54; Cu 0.68 -1.53 -1.54; Cu -2.00 -1.26 -1.43; Cu 2.00 1.26 -1.43; W -1.37 0.01 -3.52; W 1.37 -0.01 -3.52; Cu -3.25 1.31 -1.50; Cu 3.25 -1.31 -1.50"}, "saddle of the exchange": {"energy_over_the_lowest_site_eV": 0.031, "nearest_neighbours_A": "1 Cu at 2.25, 1 Cu at 2.30, 1 Cu at 2.40, 1 W at 2.49, 1 Cu at 2.65", "height_over_the_clean_slab's_outermost_atom_A": 0.39, "most_displaced_atom_of_the_slab": "Cu, by 1.19 Å, with its neighbours 1 Cu at 2.25, 1 Cu at 2.30, 1 Cu at 2.40, 1 W at 2.49, 1 Cu at 2.65 Å", "adatom's_Bader_charge_e": -0.16, "adatom's_Hirshfeld_moment_muB": 0.0, "change_in_the_work_function_eV": 0.08, "adatom's_rough_share_of_the_motion_along_the_path": 0.36, "atoms_around_the_adatom_A": "Cu 0.00 0.00 0.00; Cu -1.98 -1.07 0.00; Cu 2.12 -0.83 -0.34; Cu 0.83 2.22 -0.39; W -0.11 0.75 -2.37; Cu -1.83 1.89 -0.36; Cu -0.17 -2.97 -0.36; W 0.84 -1.82 -2.37; W -1.89 -1.82 -2.37; W 2.62 0.74 -2.34; W -2.84 0.75 -2.37; Cu -4.11 -0.25 -0.35; Cu 3.55 2.09 -0.39; W -1.02 3.33 -2.34"}}, "clean_surface": {"work_function_eV": {"r²SCAN+rVV10": 4.49, "PBEsol": 4.53, "RPBE": 4.23}, "top_layer's_d_band_centre_from_the_Fermi_level_eV": {"r²SCAN+rVV10": {"Cu": -2.51}}}, "free_atom": {"moment_muB": {"r²SCAN+rVV10": 1.0, "PBEsol": 1.0, "RPBE": 1.0}}, "run_times": ["r²SCAN+rVV10 relaxation of a bulk metal in the DFT code (1 atoms): 9 s on 8 vCPUs (AMD EPYC).", "r²SCAN+rVV10 relaxation of a clean slab (64 atoms): 392 s on 16 vCPUs (AMD EPYC).", "search for sites and paths on the learned potential PET-MAD-S v1.6.0 (65 atoms): 124 s on 8 vCPUs (AMD EPYC).", "r²SCAN+rVV10 single points that steer the search in the DFT code, 3 runs (65 atoms): 120 to 287 s each on 16 vCPUs (AMD EPYC, Intel Xeon).", "search for sites and paths on the learned potential PET-MAD-S v1.6.0, corrected to the DFT points so far, 4 runs (65 atoms): 107 to 456 s each on 8 vCPUs (AMD EPYC).", "r²SCAN+rVV10 points that settle a minimum, and its search for lower states, in the DFT code (65 atoms): 831 s on 16 vCPUs (Intel Xeon).", "r²SCAN+rVV10 points that settle a saddle, and its search for lower states, in the DFT code, 3 runs (65 atoms): 418 to 615 s each on 16 vCPUs (AMD EPYC, Intel Xeon).", "r²SCAN+rVV10 single point of a clean slab, with the search for lower states, in the DFT code (64 atoms): 728 s on 16 vCPUs (Intel Xeon).", "r²SCAN+rVV10 states of a free atom in the DFT code (1 atoms): 31 s on 8 vCPUs (AMD EPYC).", "r²SCAN+rVV10 single points for the adatom's vibrations in the DFT code, 2 runs (65 atoms): 213 to 339 s each on 16 vCPUs (AMD EPYC).", "PBEsol relaxation of a bulk metal in the DFT code (1 atoms): 8 s on 8 vCPUs (AMD EPYC).", "PBEsol relaxation of a clean slab, 2 runs (64 atoms): 21 to 211 s each on 16 vCPUs (AMD EPYC).", "PBEsol single point of a clean slab, with the search for lower states, in the DFT code (64 atoms): 286 s on 16 vCPUs (Intel Xeon).", "PBEsol states of a free atom in the DFT code (1 atoms): 11 s on 8 vCPUs (AMD EPYC).", "PBEsol points that settle a minimum, and its search for lower states, in the DFT code (65 atoms): 384 s on 16 vCPUs (Intel Xeon).", "PBEsol points that settle a saddle, and its search for lower states, in the DFT code, 2 runs (65 atoms): 230 to 294 s each on 16 vCPUs (AMD EPYC, Intel Xeon).", "RPBE relaxation of a bulk metal in the DFT code (1 atoms): 7 s on 8 vCPUs (AMD EPYC).", "RPBE relaxation of a clean slab, 2 runs (64 atoms): 25 to 225 s each on 16 vCPUs (AMD EPYC).", "RPBE single point of a clean slab, with the search for lower states, in the DFT code (64 atoms): 258 s on 16 vCPUs (AMD EPYC).", "RPBE states of a free atom in the DFT code (1 atoms): 11 s on 8 vCPUs (AMD EPYC).", "RPBE points that settle a minimum, and its search for lower states, in the DFT code (65 atoms): 216 s on 16 vCPUs (AMD EPYC).", "RPBE points that settle a saddle, and its search for lower states, in the DFT code, 2 runs (65 atoms): 244 to 326 s each on 16 vCPUs (AMD EPYC, Intel Xeon)."]}